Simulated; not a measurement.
{"formula": "ScZrF6", "space_group": "Fm-3m", "property": "electric field gradients and quadrupole couplings", "method": {"name": "r²SCAN", "program": "dft", "known_error": "In our tests on 74 crystals, none a known magnet or with a U, 83 quadrupole couplings lay typically 10% from the measured ones, but small ones can be far off, and in four salts with nearly degenerate d orbitals Fe's Mössbauer splittings were mostly 1.6 to 3 times too large."}, "notes": ["The gradients are for atoms at rest. Vzz is the tensor's principal value of largest size.", "The gradients are those of the magnetic state, whose order, uneven filling of the orbitals or slight distortion can give a site a gradient or an asymmetry that the structure's symmetry forbids. Where it makes a site's atoms differ, the largest is given.", "The remaining notes are on the crystal's structure and ground state.", "Without a U, r²SCAN can turn an insulating oxide or halide with moments into a metal.", "r²SCAN can give a metal moments that are too large, or that the real one lacks, and can choose the wrong order."], "caution": "The crystal's structure or ground state is in some doubt; see the notes after the results.", "structure": {"cell": {"a": 8.253}, "sites": [["Sc", "4a", 0, 0, 0], ["Zr", "4b", 0.5, 0.5, 0.5], ["F", "24e", 0.248, 0, 0]], "relaxed_in": "r²SCAN", "starting_structure": "a calculated one from the Alexandria database"}, "values": {"sites": {"Sc": {"Vzz_1e21_V_per_m2": 0.0}, "Zr": {"Vzz_1e21_V_per_m2": 0.0}, "F": {"Vzz_1e21_V_per_m2": 5.39, "asymmetry": 0.0, "Vzz_axis": "along ⟨100⟩ (along its bonds to Sc and Zr)"}}}, "ground_state": {"method": "r²SCAN", "program": "dft", "energy_above_hull_meV_per_atom": 108, "magnetic_order": "ferromagnetic"}, "notes_on_the_results": {"notes": ["Among the atoms of F, Vzz lies along 3 different directions.", "By Löwdin's projections, F's p orbital along the axis of Vzz holds 1.81 electrons, and the two across it 1.90 each on average. These counts move charge from anions to cations, so they compare only between sites with like neighbours, and to about 0.03 electron. In our tests an imbalance of under 0.2 electron followed the gradient poorly.", "The remaining notes are on the crystal's structure and ground state.", "The Sc and Zr ions lie on a symmetry axis and, by a rough count from the net moment, may have their d level partly filled, and no run started from a Jahn–Teller distortion that alternates from ion to ion. So r²SCAN could have missed a gap that needs such a distortion, or an order of the orbitals or charges."]}, "run_times": {"this_property": ["r²SCAN single point with electric field gradients (8 atoms, 14×14×14 k-mesh, spin-polarised): 14 s on 16 vCPUs (AMD EPYC).", "r²SCAN single point with electric field gradients (8 atoms, 11×11×11 k-mesh, spin-polarised): 25 s on 4 vCPUs (AMD EPYC).", "r²SCAN single point (8 atoms, 864 k-points, spin-polarised): 27 s on 4 vCPUs (AMD EPYC).", "Together these used 7.2 vCPU-minutes."]}}